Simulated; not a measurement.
{"formula": "Tl2Cr2AsS6", "space_group": "C2/m", "property": "refractive index and optical absorption", "method": {"name": "r²SCAN by independent particles, moved to HSE06's gap, without excitons, local fields, phonons or spin–orbit coupling", "program": "dft", "known_error": "We have no test on magnets, and in our tests on 54 other crystals with direct gaps over 1.2 eV, it missed the refractive index measured below the gap by 3% on average."}, "notes": ["In a magnet one shift for all transitions is crude, and those within an ion's own shell, which colour many such crystals, are missing. If p, d or f levels of Tl form a band edge, spin–orbit coupling mixes them, which can brighten a weak or forbidden transition, though not one that parity forbids, and can shrink the spread between polarisations.", "HSE06 can open a false gap in a magnetic chalcogenide, pnictide or intermetallic compound of V, Cr, Fe, Co or Ni that is really a metal, or make a real gap far too wide: in one of our tests three times the measured one.", "The onsets share the error of HSE06's gap. In our tests on 44 magnetic insulators of 3d metals, HSE06 missed the measured gap, mostly an edge of absorption, by 0.7 eV on average, and was usually too wide.", "The remaining notes are on the crystal's structure and ground state.", "r²SCAN can choose the wrong magnetic order, or give one to a crystal that really has none."], "caution": "Some of these results are doubtful; see the notes after them.", "values": {"refractive_index_at_long_wavelengths": 3.32, "electronic_permittivity": 11.0, "refractive_index_at_589_nm": 4.01, "refractive_index_at_589_nm_by_polarisation": {"at 38° from c": 3.87, "at 23° from a": 4.03, "along b": 4.16}, "birefringence_at_long_wavelengths": 0.201, "birefringence_at_589_nm": 0.286, "abbe_number": null, "onset_of_direct_absorption_at_1_per_μm_eV": 1.04, "onset_above_band_gap_eV": 0.17, "onset_of_direct_absorption_at_10_per_μm_eV": 2.01, "direct_absorption_at_589_nm_per_μm": 15, "efficiency_of_an_ideal_solar_cell_0.5_μm_thick_by_direct_absorption_percent": 24.1}, "structure": {"cell": {"a": 6.168, "b": 10.675, "c": 7.711, "beta": 105.09}, "sites": [["Tl", "4g", 0, 0.165, 0], ["Cr", "4h", 0, 0.3324, 0.5], ["As", "2c", 0, 0, 0.5], ["S", "4i", 0.2861, 0, 0.3258], ["S", "8j", 0.2279, 0.1696, 0.6745]], "relaxed_in": "r²SCAN", "starting_structure": "a calculated one from the Alexandria database"}, "ground_state": {"method": "r²SCAN", "program": "dft", "energy_above_hull_meV_per_atom": 22, "magnetic_order": "antiferromagnetic", "kind_of_order_is_decided_in_this_method": false}, "notes_on_the_results": {"notes": ["Every transition is moved up by 0.25 eV, which makes the least direct gap 1.04 eV, as in HSE06. The band gap in HSE06 is 0.86 eV, and without phonons nothing is absorbed between the two.", "The transition across r²SCAN's least direct gap is weak: its Kane energy 2|p|²/m is 0.29 eV, as a mean over polarisations. The first transition at that point whose mean Kane energy is 1 eV or more lies 1.61 eV higher.", "Some polarisation reaches 1 per μm at 1.04 eV, and at 1.68 eV all of them do, a spread of 0.65 eV. The first polarisation lies at 40° from c and the last at 19° from c, 59° apart.", "Up to 8 eV, the mean ε₂, smoothed by 0.1 eV, has peaks of 12 at 2.8 eV and 12 at 4.0 eV.", "Light of 589 nm lies above the direct gap, so the index there is the real part of a complex one, which we haven't tested and which can change fast with the wavelength. The mean index rises by 0.2240 from 656 to 486 nm, for an Abbe number of 13.5, which doesn't count, since the crystal absorbs at or near those wavelengths.", "Sunlight (AM1.5G) offers 52.1 mA/cm² above the band gap of 0.86 eV, of which a film 500 nm thick on a mirror, with no reflection at its front, absorbs 45.6 by direct transitions. With only the radiative loss of a perfect absorber with that gap, a film's efficiency would be 24.1%.", "The remaining notes are on the crystal's structure and ground state.", "The magnetic order is undecided, since the lowest states are too close to rank with confidence.", "The gap depends on the order: in r²SCAN and on the same k-points, another state, with a net moment of 5.0 μB per formula unit, has a gap that is 0.21 eV narrower.", "Without a U, the gap in r²SCAN of a compound with moments on an open d shell can be several times too narrow."]}, "run_times": {"this_property": ["HSE06 single point with band energies, 2 runs (22 atoms, 16 k-points, bands at 6 k-points, spin-polarised): 33 to 42 s each on 16 vCPUs (AMD EPYC).", "PBEsol+U single point, 6 runs (22 atoms, 9 k-points, spin-polarised): 13 to 34 s each on 4 vCPUs (Intel Xeon), summing to 2.3 min.", "PBEsol+U search for the lowest filling of the orbitals (22 atoms, 9 k-points, spin-polarised, light settings): 38 s on 4 vCPUs (Intel Xeon).", "r²SCAN single point with independent-particle optics (22 atoms, 96 k-points, 217 bands, k·p interpolation between the k-points, spin-polarised): 2.2 min on 16 vCPUs (Intel Xeon).", "r²SCAN single point with independent-particle optics (22 atoms, 96 k-points, 1 k-point for the optics, 52 empty bands, spin-polarised): 1.9 min on 16 vCPUs (Intel Xeon).", "Together these used 97 vCPU-minutes."]}}